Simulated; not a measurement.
{"formula": "Ti4MoGa3", "space_group": "I4/mmm", "property": "Bader charges", "method": {"name": "r²SCAN, with Bader's analysis of the density", "program": "our DFT code", "known_error": "In our tests on over 100 crystals, our DFT code's and VASP's mean charges of an element differed by 0.01 e in the median, and by about 0.3 e at most, in perchlorates, where our DFT code's match a calculation with all the electrons."}, "notes": ["A Bader charge is not an oxidation state: in a salt it's usually smaller, and in an alloy it also counts how the atoms share the space.", "Our own script averages the atoms' charges, and gives any maximum of the density on a bond between two like atoms of a non-metal or metalloid to those atoms.", "Electrons between the atoms, as in an electride, count as an atom's unless the density has a maximum there."], "structure": {"cell": {"a": 4.401, "c": 12.845}, "sites": [["Ti", "8g", 0, 0.5, 0.1228], ["Mo", "2a", 0, 0, 0], ["Ga", "2b", 0, 0, 0.5], ["Ga", "4e", 0, 0, 0.2426]], "relaxed_in": "r²SCAN", "starting_structure": "a calculated one from the Alexandria database"}, "values": {"mean_charges_e": {"Ti": 1.1, "Mo": -1.12, "Ga": -1.09}, "mean_basin_volumes_Å3": {"Ti": 11.2, "Mo": 21.2, "Ga": 19.4}}, "ground_state": {"method": "r²SCAN", "program": "our DFT code", "energy_above_hull_meV_per_atom": 43, "magnetic_order": "none"}, "run_times": {"this_property": ["Our DFT code, r²SCAN single point with Bader charges (8 atoms, 800 k-points): 30 s on 4 vCPUs (Intel Xeon)."]}}